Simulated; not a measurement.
{"step": "Rh(EtCp)(cod)* + H* → Rh(cod)* + EtCpH*", "abbreviations": {"EtCpH": "1-ethylcyclopentadiene, C7H10", "EtCp": "ethylcyclopentadienyl, C7H9", "cod": "1,5-cyclooctadiene, C8H12"}, "face": "Rh(111)", "about": "Part of a network of reactions for the thermal atomic layer deposition of Rh on itself. The slab was cut from the crystal at rev-vdW-DF2's lattice (a = 3.811 Å), and is 6.6 Å thick, with its lowest 50% of atoms held. In rev-vdW-DF2's tests of this slab with Cl, CO and an adatom, a finer k-mesh than the energies' moved an energy of adsorption by up to 0.01 eV (0.6%), a wider cell (where the site was the same) by 0.04 eV (2.1%), and more held layers by 0.06 eV (3.0%), where the percentages are of those energies' mean size. The clean slab has no moment in rev-vdW-DF2, but r²SCAN+rVV10 has a magnetic state that is 3 meV an atom lower, which isn't used.", "method": "Plane-wave PAW DFT in our DFT code. rev-vdW-DF2 made the structures and vibrations, from starts that learned potentials proposed, and r²SCAN+rVV10, optB88-vdW and RPBE are single points on those structures. optB88-vdW is close kin to rev-vdW-DF2, so their agreement shows little, and RPBE has no dispersion, so it binds large fragments too weakly. A star marks what is adsorbed. Each fragment is alone in its cell on a clean face, where a film that grows is crowded and rough. Energies are electronic, with no zero-point energy unless they say so. The slab is Rh100, with its lowest 50 atoms held, in a cell of 1.57 nm² by 27.5 Å, with a dipole correction. Its k-mesh is 2×2 shifted for structures and 3×3 for energies, which are extrapolated from a Gaussian smearing of 0.2 eV. Each energy had a search for lower electronic states. rev-vdW-DF2's also tested for a magnet, and the other methods have spin only where it found one. Wavenumbers are with the slab held still, so by the reduced mass the stretch of a bond to one of its atoms is too low, by up to about half where that atom is much the lighter. Reactants and products are each at their lowest found, and apart, from runs that aren't among those timed here. For a metal complex that any cycle doses, a whole silane, H2, O2, O3 and N2O, that is only among the forms in which it lands from the gas. Atoms count as bonded within 1.22 times the sum of their covalent radii plus 0.1 Å, and hollows of different stacking aren't told apart.", "search": "The learned potential PET-MAD began 64 scans, and refined the lowest. Another learned potential climbed from 32 copies of the lowest tops. DFT tried 4 of the lowest paths, and a lower one may exist. Moves between sites and conformers are taken to be faster than the step. One calculator jumped between all these structures, which is the likely cause of any warning on its trajectory's energy.", "known_errors": ["Against 15 barriers of small molecules on Ru, Rh, Ir and NiAl, derived from measurements (three are those of functionals that match molecular beams, one of them RPBE), the mean absolute error was 0.41 eV (46% of the mean size) in rev-vdW-DF2, 0.50 (55%) in r²SCAN+rVV10, 0.35 (39%) in optB88-vdW and 0.16 (18%) in RPBE. On average rev-vdW-DF2 put the 7 from the gas 0.56 eV (77%) too low, the 5 splittings on the surface 0.29 eV (31%) too low and the 3 recombinations 0.28 eV (22%) too high. In rev-vdW-DF2, 29 differences between them of over 0.2 eV (0.87 on average) were 58% off, and 86% had the right sign. So rev-vdW-DF2 missed our pass mark (0.2 eV and 25%, with differences under 50% off and 85% right in sign). RPBE met it. Trends between faces are barely tested. No measured case had a halogen, a precursor or a large ligand, or was on Mo or a silicide.", "In all 26 whole reactions that were checked against tabulated enthalpies (of metal halides, carbonyls and RuO₄), all four methods put the way from the gaseous precursor to the film too far uphill, by a mean 1.6 to 1.9 eV a molecule (47% to 57% of the mean size). Their spread doesn't show this error, and how it's shared among the steps is unknown.", "A random 162 steps were searched again on PET-MAD alone, about three times as hard and from another seed. In rev-vdW-DF2 its top was over 0.1 eV lower (about 14% of a typical barrier) in 24, and that much higher in 11. Only 10 of the lower ones were converged saddles that lead to the products, and those were at most 0.5 eV lower.", "As a test of the program alone, VASP made r²SCAN+rVV10 single points on the same structures for 1099 steps of smaller fragments without spin. Its barriers differed from our DFT code's by a mean 0.004 eV (0.6% of their mean size), and by at most 0.03."], "outcome": "On the lowest proposed path DFT couldn't converge this step's saddle, so the barrier is only an estimate, which may be too high or too low. The top is no stationary point: DFT relaxed it with its reacting coordinates held where PET-MAD's path was highest, and with springs on any other bond within the adsorbate that was about to part. Its distances from the slab were held too, as a first relaxation slid away from that point or was otherwise unsound. ", "reaction_energy_eV": {"rev-vdW-DF2": -1.5, "r²SCAN+rVV10": -1.61, "optB88-vdW": -1.55, "RPBE": -0.87, "range": "0.74 eV, 54% of their mean size (0.11 eV without RPBE)", "signs": "agree"}, "in_rev-vdW-DF2": {"apart": {"Rh(EtCp)(cod)*": "C to 1 Rh (×2)", "H*": "H to 3 Rh", "Rh(cod)*": "Rh to 3 Rh", "EtCpH*": "C to 1 Rh (×4)"}, "at_the_top": {"bonds_to_the_slab_Å": {"C9–Rh(s)": [2.24], "C10–Rh(s)": [2.15], "C12–Rh(s)": [2.13], "C14–Rh(s)": [2.17], "C16–Rh(s)": [2.12], "H38–Rh(s)": [1.77, 1.85, 1.89]}, "own_bonds_Å": {"C2–C6": 1.52, "C6–C9": 1.51, "C9–C10": 1.44, "C10–C12": 1.48, "C12–C14": 1.46, "C9–C16": 1.49, "C14–C16": 1.48, "Rh1–C18": 2.1, "Rh1–C20": 2.11, "C18–C20": 1.43, "C20–C22": 1.52, "C22–C25": 1.54, "Rh1–C28": 2.07, "C25–C28": 1.51, "Rh1–C30": 2.06, "C28–C30": 1.43, "C30–C32": 1.52, "C18–C35": 1.51, "C32–C35": 1.54}, "bader_charge_e": -0.03, "bader_charges_e": {"Rh1": 0.39, "C2": 0.02, "C6": 0.05, "C9": -0.07, "C10": -0.09, "C12": -0.12, "C14": -0.19, "C16": -0.11, "C18": -0.06, "C20": -0.07, "C22": 0.05, "C25": 0.06, "C28": -0.07, "C30": -0.07, "C32": 0.05, "C35": 0.05}, "work_function_eV": {"clean": 5.42, "with_it": 3.65}, "d_band_centre_of_the_bonded_atoms_when_clean_eV": -1.77, "largest_move_of_a_slab_atom_Å": 0.27, "wavenumbers_cm-1": "17i 7 27 35 43 52 66 77 124 132 159 167 172 222 233 240 251 304 325 348 368 372 398 440 450 475 498 541 550 575 592 655 669 692 720 728 744 760 767 771 802 808 815 846 854 861 864 874 917 931 933 954 960 964 972 975 989 1001 1030 1042 1056 1066 1111 1140 1150 1164 1171 1180 1192 1208 1213 1223 1240 1264 1280 1282 1284 1311 1316 1318 1342 1350 1357 1368 1393 1411 1423 1435 1437 1438 1441 1442 1464 2664 2893 2905 2910 2921 2952 2958 2966 2970 2977 2978 2982 2988 2990 2991 2997 3001 3013 3013 3054 3088"}}, "notes": ["Rh(EtCp)(cod)* is taken as it lands from the gas, with no full bond from its Rh to the slab. A form with one may be much lower, and may be the one in which it lands on another face.", "Whatever has over nine atoms other than H is in a wider cell than the rest. Each energy is taken against its own cell's clean slab.", "Past the top further bonds part, to give Rh(cyclo[CCH2CH2CHCHCH2CH2CH])* + EtCpH* + H*, so the path doesn't end at the equation's products, and any backward rate follows only from detailed balance."], "run_times": ["a search for a fragment's poses with the learned potential PET-MAD (137 atoms): 1,999 s on 16 vCPUs (Intel Xeon).", "a search for a step's saddles with the learned potential PET-MAD (138 atoms): 6,048 s on 16 vCPUs (AMD EPYC).", "rev-vdW-DF2 search for a saddle and its ends in our DFT code, with the learned potential PET-MAD choosing the steps (138 atoms): 12,962 s on 16 vCPUs (AMD EPYC).", "rev-vdW-DF2 relaxation of a slab in our DFT code (100 atoms): 59 s on 16 vCPUs (AMD EPYC).", "rev-vdW-DF2 single point on a slab in our DFT code, with a search for lower electronic states, 2 runs (100 atoms): 39 to 933 s each on 16 vCPUs (AMD EPYC).", "r²SCAN+rVV10 single point on a slab in our DFT code, with a search for lower electronic states, 2 runs (100 to 138 atoms): 298 to 509 s each on 16 vCPUs (AMD EPYC).", "optB88-vdW single point on a slab in our DFT code, with a search for lower electronic states, 2 runs (100 to 138 atoms): 86 to 440 s each on 16 vCPUs (AMD EPYC, Intel Xeon).", "RPBE single point on a slab in our DFT code, with a search for lower electronic states, 2 runs (100 to 138 atoms): 68 to 225 s each on 16 vCPUs (AMD EPYC, Intel Xeon).", "searches for saddles and their ends with a learned potential, and not DFT (138 atoms): 31 s on one shared H100.", "rev-vdW-DF2 relaxation of a held top in our DFT code, with the learned potential PET-MAD choosing the steps (138 atoms): 221 s on 16 vCPUs (Intel Xeon).", "a run of our DFT code that needed more memory (138 atoms): 2,217 s on 16 vCPUs (Intel Xeon).", "rev-vdW-DF2 single point on a slab in our DFT code, with a search for lower electronic states (138 atoms): 698 s on 32 vCPUs (AMD EPYC).", "rev-vdW-DF2 force constants of an adsorbate by finite differences in our DFT code, 7 runs (138 atoms): 1,142 to 4,361 s each on 16 vCPUs (AMD EPYC, Intel Xeon)."]}